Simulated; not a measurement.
{"formula": "ScZr2NiIr2Al3", "space_group": "Amm2", "property": "Bader charges", "method": {"name": "r²SCAN, with Bader's analysis of the density", "program": "our DFT code", "known_error": "In our tests on over 100 crystals, our DFT code's and VASP's mean charges of an element differed by 0.01 e in the median, and by about 0.3 e at most, in perchlorates, where our DFT code's match a calculation with all the electrons."}, "notes": ["A Bader charge is not an oxidation state: in a salt it's usually smaller, and in an alloy it also counts how the atoms share the space.", "Our own script averages the atoms' charges, and gives any maximum of the density on a bond between two like atoms of a non-metal or metalloid to those atoms.", "Electrons between the atoms, as in an electride, count as an atom's unless the density has a maximum there.", "The values leave out spin–orbit coupling."], "values": {"mean_charges_e": {"Sc": 1.6, "Zr": 1.64, "Ni": -3.01, "Ir": -2.95, "Al": 1.34}, "mean_basin_volumes_Å3": {"Sc": 10.5, "Zr": 13.4, "Ni": 25.5, "Ir": 29.4, "Al": 9.6}}, "structure": {"cell": {"a": 3.495, "b": 12.204, "c": 7.058}, "sites": [["Sc", "2a", 0, 0, 0], ["Zr", "4d", 0, 0.2038, 0.3898], ["Ni", "2a", 0, 0, 0.5876], ["Ir", "4e", 0.5, 0.1686, 0.0945], ["Al", "2b", 0.5, 0, 0.3436], ["Al", "4e", 0.5, 0.1208, 0.7174]], "relaxed_in": "r²SCAN", "starting_structure": "a calculated one from the Open Quantum Materials Database"}, "ground_state": {"method": "r²SCAN", "program": "our DFT code", "energy_above_hull_meV_per_atom": 39, "magnetic_order": "none"}, "run_times": {"this_property": ["Our DFT code, r²SCAN single point with Bader charges (9 atoms, 576 k-points): 53 s on 4 vCPUs (AMD EPYC)."]}}